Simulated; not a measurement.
{"formula": "Pb5V3O12Cl", "space_group": "P6_3/m", "property": "lattice thermal conductivity", "of": {"temperature_K": 300}, "method": {"name": "harmonic phonons by finite displacements in r²SCAN", "program": "Our DFT code for the forces and phonopy 4.13 for the interpolation, with our own scripts for the force constants and sums", "known_error": "In our tests of r²SCAN, 11 of 136 crystals with a measured structure had an imaginary mode, and in 7 crystals whose lowest mode was at 20i to 73i cm⁻¹, VASP's lay within 9 cm⁻¹ of it."}, "notes": ["The vibrations are calculated without spin–orbit coupling, which can shift them with such heavy atoms.", "The remaining notes are on the crystal's structure and ground state.", "In our tests on thirteen oxides of pentavalent V, the gap in r²SCAN was from 13% narrower than the measured one to 30% wider, and more often wider.", "With spin–orbit coupling a gap in r²SCAN is usually too narrow, so it needn't be nearer the real one than the gap without."], "caution": "Some of these results are doubtful; see the notes after them.", "structure": {"cell": {"a": 10.443, "c": 7.264}, "sites": [["Pb", "4f", "1/3", "2/3", 0.0091], ["Pb", "6h", 0.2613, 0.0256, 0.25], ["V", "6h", 0.4132, 0.3858, 0.25], ["O", "6h", 0.1602, 0.656, 0.25], ["O", "6h", 0.5176, 0.1224, 0.25], ["O", "12i", 0.0877, 0.3591, 0.5634], ["Cl", "2b", 0, 0, 0]], "relaxed_in": "r²SCAN", "starting_structure": "a measured one from the Crystallography Open Database"}, "values": {"conductivity_W_per_m_K": null}, "ground_state": {"method": "r²SCAN", "program": "our DFT code", "energy_above_hull_meV_per_atom": 0, "magnetic_order": "none"}, "notes_on_the_results": {"notes": ["No conductivity was calculated, since the Boltzmann equation needs every phonon to be real.", "There are imaginary modes at 2 of the 4 wavevectors that were calculated. The lowest calculated mode is 31i cm⁻¹ at M. It has 64% of its kinetic energy on Pb and 33% on O. O moves furthest. So the crystal would distort at 0 K, unless zero-point motion prevents it. Heat can make such a structure stable, which harmonic phonons can't show.", "The remaining notes are on the crystal's structure and ground state.", "The ground state's band edges weren't searched for again with spin–orbit coupling, so its gap with that may be too wide."]}, "run_times": {"this_property": ["Our DFT code, r²SCAN single point, 109 runs: from 11 s (42 atoms, 48 k-points) to 3.0 min (84 atoms, 24 k-points) on 16 vCPUs, summing to 2.2 h.", "Our DFT code, r²SCAN DFPT permittivity and Born charges with their ground state (42 atoms, 36 k-points, further k-points of its own for the field's response): 55 s on 16 vCPUs (AMD EPYC).", "phonopy, phonon spectrum and thermal properties from given force constants (42 atoms): 13 s on 4 vCPUs (AMD EPYC).", "phonopy, phonon density of states from given force constants (42 atoms): 3 s on 4 vCPUs (Intel Xeon).", "Together these used 36 vCPU-hours."]}}